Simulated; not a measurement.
{"material": "amorphous SiO₂/largely crystalline HfO₂ with an oxide layer of 75% Ho and 25% U", "family": "dipole layers between amorphous silica and largely crystalline hafnia", "design": {"dopant": "U", "codopant": "Ho", "share": 75}, "added_cations_1e14_per_cm2": {"Ho": 5.44, "U": 1.81}, "method": "Learned potentials made this structure. NEP89 quenched the two films, and PET-MAD relaxed them, and then, with every mass set to 25 u, melted the middle of the stack at 5000 K, held it at 3200 K for 4.5 ps, cooled it to 1400 K in 9 ps and then to 100 K, and relaxed it. r²SCAN in our DFT code at 500 eV (PAW, Γ point, dipole correction) then relaxed it for up to 12 steps, towards 0.12 eV/Å. Atoms tagged 0 stayed where the potentials put them, and those tagged 2 moved as one body. The undoped stacks' and crystalline oxides' values were calculated beforehand in our DFT code, with the same PAW files. A threshold shift is the vacuum step of a blank, which is the same stack with a layer of HfO₂, less this stack's. The learned potential is poor for open 4f shells, so it melted Y in place of Ho, and only the DFT relaxation tells the two apart. There Ho is trivalent, with its 4f electrons held in the core, so their levels are left out of the gap.", "check_against_measurements": "This method missed its check: for six elements, differences between mean shifts were 0.32 V off, where 0.25 was allowed and predicting no change gives 0.44. That supports a large change's direction, and not its size. The other quantities are unchecked. No measured shift was compared for Ho. No measured shift was compared for U.", "limits": "There is no silicon channel, gate metal or fixed charge, and the layer was put at the interface by hand. The potentials have no explicit long-range electrostatics. PET-MAD's energies favour large dipoles more than r²SCAN's do, so it probably exaggerates differences between layers. The slab's free faces can set its gap. The melt's height is fixed by an assumed volume for each oxide, which the added thickness mostly repeats.", "note": "This is one small glass. Its step scatters from glass to glass by 0.6 to 1.2 V, depending on the layer, so only the mean of many is a prediction. A state's shares are as our DFT code divides it among the atoms, and another division would give other shares.", "caution": "Some of these results are doubtful; see the notes after them.", "zero_of_the_shifts": "The blank only adds HfO₂ to HfO₂, which should shift nothing, yet its vacuum step lies 0.26 ± 0.05 V from that of the stack with no layer, for an unknown cause. So the zero of these shifts is unsure by about that much, and those from the blank were mostly more negative than the measured ones. This layer's mean shift is negative from the blank and positive from the stack with no layer, so the calculation doesn't show which way it moves a threshold.", "threshold_shift_of_all_cells_V": {"mean": -0.225, "standard_error": 0.073, "cells": 126, "mean_from_the_stack_with_no_layer": 0.042}, "r2SCAN": {"vacuum_step_hafnia_less_silica_eV": -1.329, "slab_gap_eV": 1.592, "highest_filled_state_shares": {"Si": 0.03, "O": 0.95, "Hf": 0.0, "Ho": 0.01, "U": 0.0}, "lowest_empty_state_shares": {"Si": 0.0, "O": 0.1, "Hf": 0.0, "Ho": 0.0, "U": 0.89}, "threshold_shift_V": -0.588, "largest_force_left_eV_per_angstrom": 0.081, "dopants": {"Ho": {"effective_coordination_number": 5.33, "oxygen_bond_angstrom": 2.242, "share_of_its_oxygens_on_Si": 0.58, "share_of_its_oxygens_on_Hf": 0.38}, "U": {"effective_coordination_number": 4.53, "oxygen_bond_angstrom": 2.03, "share_of_its_oxygens_on_Si": 0.1, "share_of_its_oxygens_on_Hf": 0.6}}, "Si_O_Si_bridges": 40, "oxygens_on_one_Si": 16, "O_O_bonds": 0}, "structure_from_the_learned_potentials": {"cell_angstrom": [10.5, 10.5, 29.0], "elements": "Si Si O O Si O Si O O O O O Si O O O Si O O O O Si O O Si O O O O O Si O O O O O O Si O O Si O O O Si O O O O O O Si O Si O O O Si O Si Si O Si Si Si Si Si O Si O Si O O O O Hf O Hf O O Hf O O Hf Hf Hf O Hf Hf O Hf O O O O O O O O Hf Hf O O O Hf Hf O Hf O O O O O Hf O O Hf Hf O O O Hf O O O O O Hf O O O Hf Hf O O O O Hf Hf Hf O O O O Ho O O O O O Ho Ho O O O Ho O U O O O Ho O U Ho O O", "tags": "11101100101010010100111100111001100011101110011100100000011110100000011022212222111112112111122221212221221222112112221111211121112221221121212111111111111111111111111", "positions_angstrom": [[10.254, 8.484, 12.558], [10.275, 5.472, 11.541], [9.685, 6.985, 12.021], [8.092, 8.083, 7.578], [0.024, 1.999, 8.749], [9.407, 8.162, 9.561], [3.524, 4.917, 7.604], [3.116, 3.634, 6.659], [2.832, 0.97, 10.297], [4.098, 6.416, 5.112], [7.679, 10.25, 10.206], [0.769, 2.7, 5.683], [3.167, 6.728, 16.175], [2.774, 8.664, 6.082], [2.64, 6.227, 7.245], [6.682, 8.197, 11.517], [5.498, 5.743, 5.744], [8.93, 4.755, 10.929], [1.29, 6.825, 5.156], [4.812, 10.078, 5.676], [1.626, 1.703, 12.653], [2.464, 4.985, 10.547], [6.465, 5.018, 10.582], [5.002, 9.869, 10.294], [6.309, 0.128, 5.87], [5.06, 5.32, 7.25], [4.382, 7.46, 20.222], [0.902, 5.486, 10.342], [3.278, 4.767, 9.176], [6.863, 2.955, 7.313], [2.055, 2.389, 6.639], [5.124, 1.665, 9.071], [6.636, 9.349, 14.764], [10.346, 6.828, 7.497], [1.585, 2.335, 8.197], [8.13, 5.674, 8.591], [4.464, 9.103, 18.269], [9.244, 9.764, 9.971], [9.998, 9.656, 11.424], [6.619, 6.899, 5.688], [1.809, 1.976, 11.102], [0.373, 2.274, 10.317], [4.669, 0.614, 14.813], [3.594, 10.123, 8.111], [2.75, 7.057, 5.851], [7.542, 2.761, 9.498], [3.07, 5.87, 11.727], [9.871, 0.437, 8.906], [6.418, 1.572, 5.111], [9.166, 7.465, 5.256], [0.332, 4.802, 12.867], [3.431, 10.082, 6.504], [10.021, 4.987, 5.746], [7.791, 7.989, 5.971], [2.642, 0.963, 6.141], [6.151, 4.342, 5.137], [6.517, 0.387, 7.455], [6.146, 0.201, 14.088], [1.339, 8.385, 12.988], [4.111, 0.425, 9.448], [6.402, 9.707, 11.142], [9.66, 3.036, 7.666], [7.712, 4.436, 9.778], [9.029, 7.041, 8.417], [10.364, 6.546, 5.886], [6.956, 3.012, 5.68], [6.589, 1.735, 8.34], [8.534, 3.008, 5.284], [9.867, 3.431, 6.091], [2.511, 3.482, 11.204], [7.366, 2.033, 15.969], [7.341, 9.453, 5.417], [6.062, 7.232, 23.883], [8.455, 8.981, 21.876], [3.255, 0.232, 23.831], [5.844, 0.216, 18.6], [5.733, 1.982, 22.072], [9.872, 0.228, 22.361], [6.062, 0.232, 23.883], [3.205, 8.983, 21.874], [0.491, 7.374, 18.259], [7.203, 0.068, 20.04], [1.863, 0.298, 20.009], [2.937, 2.05, 19.661], [8.486, 5.529, 19.669], [7.206, 8.981, 23.461], [1.83, 7.236, 19.866], [8.456, 1.872, 19.814], [4.62, 7.232, 22.357], [0.178, 4.429, 15.792], [3.035, 9.064, 19.73], [7.202, 0.719, 16.931], [6.147, 3.096, 16.314], [5.733, 5.481, 22.071], [3.204, 1.983, 21.874], [0.813, 0.229, 23.887], [3.204, 5.485, 21.874], [4.389, 1.674, 18.021], [8.503, 3.733, 23.835], [5.496, 3.722, 18.379], [1.958, 5.479, 23.462], [6.062, 3.733, 23.885], [0.483, 8.98, 22.073], [10.427, 7.499, 16.2], [7.207, 5.481, 23.462], [1.958, 1.98, 23.461], [6.692, 2.255, 19.049], [7.207, 1.981, 23.462], [0.812, 3.73, 23.889], [3.253, 3.732, 23.83], [7.12, 7.128, 19.828], [6.939, 8.921, 18.07], [8.454, 1.983, 21.877], [5.539, 7.349, 18.488], [1.734, 1.744, 17.855], [3.254, 7.232, 23.833], [9.87, 7.23, 22.362], [4.621, 3.733, 22.357], [8.743, 2.864, 16.035], [9.222, 3.731, 20.258], [4.46, 3.477, 20.177], [2.917, 5.52, 19.77], [0.482, 5.48, 22.075], [5.406, 6.397, 13.428], [7.778, 6.857, 16.328], [9.682, 7.248, 20.158], [0.482, 1.98, 22.076], [0.207, 2.335, 16.509], [7.126, 4.898, 18.339], [4.412, 0.266, 20.207], [0.814, 7.23, 23.886], [1.959, 8.978, 23.46], [9.87, 3.729, 22.362], [9.589, 9.016, 18.214], [8.503, 7.232, 23.836], [8.504, 0.23, 23.834], [9.69, 0.157, 20.234], [8.262, 8.855, 19.758], [4.622, 0.233, 22.358], [0.441, 0.174, 18.546], [5.733, 8.983, 22.071], [4.789, 6.736, 16.56], [8.454, 5.484, 21.876], [1.947, 3.825, 19.678], [0.973, 9.141, 15.138], [2.87, 8.137, 15.394], [4.231, 3.331, 14.302], [9.731, 1.864, 18.288], [1.671, 9.102, 18.056], [7.834, 5.215, 14.359], [5.49, 5.142, 15.077], [2.068, 3.746, 13.496], [10.466, 0.328, 16.256], [4.625, 5.521, 18.772], [1.866, 2.388, 15.282], [3.434, 7.29, 13.233], [7.117, 1.483, 14.457], [9.119, 5.55, 15.909], [6.111, 0.132, 12.47], [2.248, 6.38, 17.482], [3.091, 5.714, 14.855], [7.165, 6.268, 12.187], [9.542, 8.872, 13.982], [3.894, 2.199, 15.908], [8.239, 9.124, 16.117], [9.763, 5.703, 18.066], [3.883, 3.892, 16.887]]}, "structure_after_r2SCAN": {"cell_angstrom": [10.5, 10.5, 29.0], "elements": "Si Si O O Si O Si O O O O O Si O O O Si O O O O Si O O Si O O O O O Si O O O O O O Si O O Si O O O Si O O O O O O Si O Si O O O Si O Si Si O Si Si Si Si Si O Si O Si O O O O Hf O Hf O O Hf O O Hf Hf Hf O Hf Hf O Hf O O O O O O O O Hf Hf O O O Hf Hf O Hf O O O O O Hf O O Hf Hf O O O Hf O O O O O Hf O O O Hf Hf O O O O Hf Hf Hf O O O O Ho O O O O O Ho Ho O O O Ho O U O O O Ho O U Ho O O", "tags": "11101100101010010100111100111001100011101110011100100000011110100000011022212222111112112111122221212221221222112112221111211121112221221121212111111111111111111111111", "positions_angstrom": [[10.567, 8.391, 12.422], [10.385, 5.392, 11.496], [9.872, 6.936, 11.911], [8.092, 8.083, 7.578], [0.032, 1.978, 8.723], [9.469, 8.121, 9.551], [3.524, 4.917, 7.604], [3.116, 3.634, 6.659], [2.833, 0.866, 10.302], [4.098, 6.416, 5.112], [7.792, 10.145, 10.172], [0.769, 2.7, 5.683], [3.65, 6.343, 15.878], [2.774, 8.664, 6.082], [2.64, 6.227, 7.245], [6.64, 8.001, 11.241], [5.498, 5.743, 5.744], [9.033, 4.708, 10.863], [1.29, 6.825, 5.156], [4.812, 10.078, 5.676], [1.555, 1.642, 12.613], [2.549, 4.835, 10.528], [6.552, 4.916, 10.578], [5.07, 9.8, 10.143], [6.309, 0.128, 5.87], [5.06, 5.32, 7.25], [4.84, 7.031, 19.822], [1.009, 5.358, 10.316], [3.361, 4.696, 9.166], [6.863, 2.955, 7.313], [2.055, 2.389, 6.639], [5.126, 1.668, 9.081], [7.025, 8.942, 14.418], [10.346, 6.828, 7.497], [1.585, 2.335, 8.197], [8.13, 5.674, 8.591], [4.915, 8.662, 17.875], [9.363, 9.721, 9.937], [10.205, 9.594, 11.352], [6.619, 6.899, 5.688], [1.782, 1.872, 11.072], [0.358, 2.235, 10.296], [5.086, 0.208, 14.731], [3.594, 10.123, 8.111], [2.75, 7.057, 5.851], [7.602, 2.692, 9.471], [3.167, 5.664, 11.728], [9.941, 0.393, 8.856], [6.418, 1.572, 5.111], [9.166, 7.465, 5.256], [0.392, 4.782, 12.888], [3.431, 10.082, 6.504], [10.021, 4.987, 5.746], [7.791, 7.989, 5.971], [2.642, 0.963, 6.141], [6.151, 4.342, 5.137], [6.517, 0.387, 7.455], [6.48, -0.168, 13.881], [1.663, 8.229, 12.785], [4.129, 0.402, 9.43], [6.458, 9.543, 10.947], [9.66, 3.036, 7.666], [7.778, 4.369, 9.732], [9.029, 7.041, 8.417], [10.364, 6.546, 5.886], [6.956, 3.012, 5.68], [6.589, 1.735, 8.34], [8.534, 3.008, 5.284], [9.867, 3.431, 6.091], [2.556, 3.338, 11.162], [7.786, 1.668, 15.624], [7.341, 9.453, 5.417], [6.523, 6.782, 23.478], [8.916, 8.531, 21.47], [3.716, -0.218, 23.425], [6.291, -0.215, 18.238], [6.194, 1.532, 21.667], [10.332, -0.222, 21.956], [6.523, -0.218, 23.478], [3.666, 8.533, 21.468], [0.952, 6.9, 17.911], [7.667, -0.378, 19.649], [2.328, -0.15, 19.601], [3.397, 1.627, 19.295], [8.974, 5.073, 19.234], [7.667, 8.531, 23.055], [2.279, 6.815, 19.507], [8.911, 1.429, 19.434], [5.081, 6.782, 21.951], [0.719, 3.971, 15.363], [3.489, 8.614, 19.332], [7.694, 0.35, 16.593], [6.534, 2.684, 15.952], [6.194, 5.031, 21.666], [3.665, 1.533, 21.469], [1.274, -0.221, 23.481], [3.665, 5.035, 21.469], [4.86, 1.292, 17.68], [8.964, 3.283, 23.43], [5.981, 3.308, 18.016], [2.419, 5.029, 23.056], [6.523, 3.283, 23.48], [0.944, 8.53, 21.668], [11.106, 6.897, 15.772], [7.668, 5.031, 23.056], [2.418, 1.53, 23.056], [7.152, 1.829, 18.696], [7.668, 1.531, 23.056], [1.273, 3.28, 23.484], [3.714, 3.282, 23.424], [7.608, 6.688, 19.406], [7.395, 8.513, 17.678], [8.915, 1.533, 21.472], [6.014, 6.921, 18.114], [2.245, 1.311, 17.445], [3.715, 6.782, 23.427], [10.331, 6.78, 21.956], [5.082, 3.283, 21.952], [9.161, 2.504, 15.682], [9.683, 3.285, 19.856], [4.912, 3.048, 19.794], [3.398, 5.09, 19.363], [0.943, 5.03, 21.669], [5.707, 6.128, 13.242], [8.486, 6.605, 15.855], [10.156, 6.801, 19.737], [0.943, 1.53, 21.671], [0.591, 1.939, 16.17], [7.607, 4.462, 17.927], [4.878, -0.183, 19.811], [1.275, 6.78, 23.481], [2.42, 8.528, 23.055], [10.331, 3.279, 21.957], [10.063, 8.553, 17.773], [8.964, 6.782, 23.431], [8.964, -0.22, 23.429], [10.147, -0.304, 19.813], [8.737, 8.413, 19.346], [5.083, -0.217, 21.953], [0.908, -0.263, 18.156], [6.193, 8.533, 21.665], [5.28, 6.278, 16.203], [8.915, 5.034, 21.471], [2.415, 3.396, 19.271], [1.433, 8.728, 14.991], [3.382, 7.779, 15.126], [4.505, 2.928, 14.016], [10.237, 1.471, 17.948], [2.116, 8.66, 17.612], [8.121, 4.835, 14.105], [5.803, 4.665, 14.713], [2.224, 3.635, 13.454], [10.891, -0.066, 15.948], [5.151, 5.096, 18.448], [2.262, 1.987, 14.984], [3.854, 7.113, 13.008], [7.536, 1.065, 14.138], [9.681, 5.221, 15.354], [6.17, -0.121, 12.311], [2.796, 5.959, 17.211], [3.466, 5.365, 14.565], [7.39, 6.216, 12.017], [9.938, 8.692, 13.894], [4.19, 1.825, 15.654], [8.656, 8.893, 15.77], [10.223, 5.26, 17.618], [4.315, 3.558, 16.564]]}, "notes_on_the_results": {"known_limit": "Where our DFT code holds a lanthanide's 4f shell in the core, it uses pslibrary's PAW files with an added f projector. That projector was set by agreement with VASP, so a repeat in VASP isn't wholly independent. "}, "run_times": ["melt and quench of 2 cells with the learned potential PET-MAD, 64 runs (167 atoms): 2,405 to 5,706 s each on 4 vCPUs (AMD EPYC, Intel Xeon).", "r²SCAN relaxation in our DFT code, 128 runs (167 atoms): 357 to 2,439 s each on 16 vCPUs (AMD EPYC, Intel Xeon).", "HSE06 single point in our DFT code, 4 runs (167 atoms): 671 to 1,507 s each on 16 vCPUs (AMD EPYC, Intel Xeon)."]}